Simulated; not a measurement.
{"formula": "CsCoCrF6", "space_group": "C2/m", "property": "band gap", "method": {"name": "HSE06, without phonons or spin–orbit coupling", "program": "dft", "known_error": "In our tests on 44 magnetic insulators of 3d metals, HSE06 missed the measured gap, mostly an edge of absorption, by 0.7 eV on average, and was usually too wide."}, "notes": ["The least direct gap is taken within one spin.", "Excitations within a partly filled d shell can absorb light far below this gap.", "Coordinates of k are in the reciprocal axes of the conventional cell.", "The remaining notes are on the crystal's structure and ground state.", "r²SCAN+U can choose the wrong magnetic order, or give one to a crystal that really has none.", "With a U, an order of the d orbitals can distort a crystal far more than it really does."], "caution": "The crystal's structure or ground state is in some doubt; see the notes after the results.", "structure": {"cell": {"a": 12.723, "b": 7.327, "c": 7.307, "beta": 124.87}, "sites": [["Cs", "4i", 0.3793, 0, 0.6327], ["Co", "4e", 0.25, 0.25, 0], ["Cr", "2a", 0, 0, 0], ["Cr", "2c", 0, 0, 0.5], ["F", "4i", 0.0598, 0, 0.3095], ["F", "4i", 0.3262, 0, 0.0708], ["F", "8j", 0.1223, 0.1858, 0.0756], ["F", "8j", 0.1223, 0.1859, 0.6688]], "relaxed_in": "r²SCAN+U (U = 2.3 eV on Co and 1 eV on Cr)", "starting_structure": "a calculated one from the Materials Project"}, "values": {"band_gap_eV": 3.67, "gap_type": "indirect, but nearly direct", "valence_top_at": "zone-boundary point k = (0, 0, 0.5)", "conduction_bottom_at": "Γ", "least_direct_gap_eV": 3.68, "least_direct_gap_at": "Γ", "sizes_of_the_largest_moments_within_atomic_spheres_μB": {"Co": 2.64, "Cr": 2.41}}, "ground_state": {"method": "r²SCAN+U", "program": "dft", "energy_above_hull_meV_per_atom": 0, "band_gap_eV": 2.6, "magnetic_order": "ferrimagnetic"}, "notes_on_the_results": {"notes": ["Both edges belong to the spin of the negative moments.", "The remaining notes are on the crystal's structure and ground state.", "The crystal's relaxation began in space group Imma with 18 atoms in the primitive cell, and didn't keep that symmetry.", "In rougher runs, whose k-points may differ, another magnetic order lies only 2.2 meV per Co or Cr atom above the one that is given, and has a gap in r²SCAN+U that is about 0.4 eV wider."]}, "run_times": {"this_property": ["HSE06 single point with band energies (18 atoms, 3×3×3 k-mesh, bands at 7 k-points, spin-polarised): 1.9 min on 16 vCPUs (Intel Xeon)."]}}